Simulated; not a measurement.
{"formula": "NaMnInCl6", "space_group": "P4_2nm", "property": "orbital make-up of the electronic states", "method": {"name": "r²SCAN+U+rVV10 (U = 1.7 eV on Mn), with Löwdin's projections of the states", "program": "our DFT code", "known_error": "In our tests on eleven compounds of Cr to Ni, VASP's U, which acts on other orbitals than our DFT code's, gave the d states 1 to 9 points more of the valence edge, in one made the lowest empty state another band's, and moved the d states' centre up by up to 0.4 eV and the anion's p down by up to 0.6 in the five where those were compared, while another choice of orbitals often changes a share by 10 to 60% of itself."}, "notes": ["Our DFT code projects the states on free atoms' orbitals, made orthogonal by Löwdin's method, and our own script averages over energy, so counts and shares are approximate.", "A shell's centre is the mean energy of the middle 80% of its filled states, over all its element's atoms, and its marks are the means around their 10% and 90% points. Its count includes its share of the bonds, so a formally empty shell has one too.", "Energies are from the valence-band top, and states are counted down to −12 eV, or −17 for In 5s, In 5p and Cl 3p. A shell may have gaps between its marks, so its centre is a mean and needn't be a level. Weight in a distant band can pull a mark far out, and the centre too.", "The U lowers the filled states of the shell that it acts on and raises the empty ones, so these figures depend on its size.", "The shares of the highest filled and the lowest empty state are means over any states that are degenerate with them. Those within 0.3 eV can differ, since a flatter band nearby can outweigh that state.", "The rest of the states lies in shells that aren't named, such as most elements' outer s, or in no orbital, as between the atoms. Most metals' empty p shells aren't projected on, so their neighbours' counts and shares take in part of that weight.", "These states are calculated without spin–orbit coupling, which would split In 5p.", "The remaining notes are on the crystal's structure and ground state.", "In our tests on five chlorides and bromides, the gap in r²SCAN with a U was up to 1.5 eV too narrow.", "r²SCAN+U+rVV10 can choose the wrong magnetic order, or give one to a crystal that really has none."], "structure": {"cell": {"a": 6.12, "c": 11.55}, "sites": [["Na", "2a", 0, 0, 0], ["Mn", "2a", 0, 0, 0.3315], ["In", "2a", 0, 0, 0.6669], ["Cl", "4c", 0.1884, 0.1884, 0.4996], ["Cl", "4c", 0.2059, 0.2059, 0.1747], ["Cl", "4c", 0.2039, 0.2039, 0.8233]], "relaxed_in": "r²SCAN+U+rVV10 (U = 1.7 eV on Mn)", "starting_structure": "a calculated one from the Alexandria database"}, "values": {"filled_shells": {"Mn 3d": {"electrons_per_atom": 5.2, "centre_eV": -2.54, "lower_mark_eV": -3.8, "upper_mark_eV": -0.4}, "In 5s": {"electrons_per_atom": 0.8, "centre_eV": -6.62, "lower_mark_eV": -14.6, "upper_mark_eV": -4.3}, "In 5p": {"electrons_per_atom": 1.4, "centre_eV": null, "lower_mark_eV": null, "upper_mark_eV": -2.2}, "Cl 3p": {"electrons_per_atom": 5.6, "centre_eV": -1.86, "lower_mark_eV": -3.8, "upper_mark_eV": -0.7}}, "shares_within_0.3_eV_of_the_valence_band_top_percent": {"Cl 3p": 65, "Mn 3d": 32, "In 5p": 1, "the rest": 2}, "shares_within_0.3_eV_of_the_conduction_band_bottom_percent": {"In 5s": 45, "Cl 3p": 27, "Mn 3d": 5, "the rest": 23}, "shares_of_the_highest_filled_state_percent": {"Cl 3p": 67, "Mn 3d": 31, "the rest": 2}, "shares_of_the_lowest_empty_state_percent": {"In 5s": 42, "Cl 3p": 21, "Mn 3d": 1, "the rest": 36}}, "ground_state": {"method": "r²SCAN+U+rVV10", "program": "our DFT code", "energy_above_hull_meV_per_atom": 25, "magnetic_order": "antiferromagnetic"}, "notes_on_the_results": {"notes": ["Part of In 5p lies far down, among the s bands, which pull its lower mark down to −14.3 eV, and can pull its centre too, which comes out at −7.64 eV, so neither is given as a value."]}, "run_times": {"this_property": ["Our DFT code, r²SCAN+U+rVV10 single point with density of states (36 atoms, 36 k-points, 225-point k-mesh for the density of states, spin-polarised): 4.0 min on 16 vCPUs (AMD EPYC)."]}}